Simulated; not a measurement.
{"formula": "PdPtZn", "space_group": "Cmmm", "property": "relaxed structure and formation energy", "method": {"name": "r²SCAN", "program": "our DFT code", "known_error": "On alloys and other crystals with few anions or none in our tests, it missed measured formation enthalpies by 0.05 eV per atom and volumes by 1.5% on average. Its competing phases and elements may have used any of our builds. Put on one zero, their energies agreed within 0.13 meV per atom in nine of ten, but about one magnetic run in fifty ended in another state."}, "notes": ["A learned potential took the relaxation's first steps, and DFT finished it. No distortion of lower symmetry was looked for, except any that an order of spins or orbitals brings, so the crystal may be unstable against one.", "The values with spin–orbit coupling rest on a further run, with no atom moved. All the others leave it out. In our tests on six compounds, our DFT code and VASP differed by 0.01 eV per atom on average in the coupling's effect on the formation energy.", "The hull is built from a list of measured and predicted phases of these elements, in the same method. Most of those were relaxed by a learned potential and then loosely by DFT, which in a few left the potential's cell as it was.", "In our tests the cohesive energies of 22 transition metals missed by 0.4 eV per atom on average, and a compound carries its elements' errors in proportion.", "The states at the Fermi level are averaged over about 0.1 eV.", "A label such as Zn1 counts that element's sites, in the structure's order.", "The formation energy is relative to fcc Pd (ferromagnetic in r²SCAN, unlike the real metal; the moments lower that metal by about 10 meV per Pd atom), fcc Pt and hcp Zn."], "structure": {"cell": {"a": 4.011, "b": 10.679, "c": 4.021}, "sites": [["Pd", "4i", 0, 0.3433, 0], ["Pt", "4j", 0, 0.1567, 0.5], ["Zn", "2a", 0, 0, 0], ["Zn", "2c", 0.5, 0, 0.5]], "relaxed_in": "r²SCAN", "before_relaxation": {"source": "a calculated one from the Alexandria database", "space_group": "Cmmm", "cell": {"a": 4.049, "b": 10.802, "c": 4.06}, "sites": [["Pd", "4i", 0, 0.3423, 0], ["Pt", "4j", 0, 0.1574, 0.5], ["Zn", "2a", 0, 0, 0], ["Zn", "2c", 0.5, 0, 0.5]]}}, "values": {"formation_energy_eV_per_atom": -0.457, "energy_above_hull_meV_per_atom": 10, "cohesive_energy_eV_per_atom": 4.21, "band_gap_eV": 0.0, "states_at_fermi_level_per_eV_per_atom": 0.41, "unenhanced_sommerfeld_coefficient_mJ_per_K2_per_mol_of_atoms": 0.96, "density_g_per_cm3": 14.15, "volume_Å3_per_atom": 14.35, "magnetic_order": "none", "formation_energy_with_spin_orbit_eV_per_atom": -0.438, "band_gap_with_spin_orbit_eV": 0.0, "states_at_fermi_level_with_spin_orbit_per_eV_per_atom": 0.42, "dimensions_of_bonding": 3, "is_polar": false, "nearest_neighbours_Å": {"Pd–Zn": 2.61, "Pt–Zn": 2.61}, "neighbours": {"Pd": "4 Zn (2 at 2.61 and 2 at 2.62 Å), 2 Pd at 2.83 Å and 6 Pt (2 at 2.83 and 4 at 2.84 Å) [cuboctahedron]", "Pt": "4 Zn (2 at 2.61 and 2 at 2.62 Å), 2 Pt at 2.83 Å and 6 Pd (2 at 2.83 and 4 at 2.84 Å) [cuboctahedron]", "Zn1": "4 Pd at 2.61 Å, 4 Pt at 2.62 Å and 4 Zn at 2.84 Å [cuboctahedron]", "Zn2": "4 Pt at 2.61 Å, 4 Pd at 2.62 Å and 4 Zn at 2.84 Å [cuboctahedron]"}, "lowest_mixture_of_other_formulas": [{"formula": "Pd2Zn", "space_group": "Pnma", "share_of_atoms": 0.467, "formation_energy_eV_per_atom": -0.48, "structure_is_from": "the Materials Project"}, {"formula": "Pt3Zn", "space_group": "Pm-3m", "share_of_atoms": 0.267, "formation_energy_eV_per_atom": -0.364, "structure_is_from": "the Materials Project"}, {"formula": "PdPt6Zn5", "space_group": "Immm", "share_of_atoms": 0.267, "formation_energy_eV_per_atom": -0.547, "structure_is_from": "Alexandria"}], "energy_above_that_mixture_meV_per_atom": 10}, "notes_on_the_results": {"notes": ["Another structure of this formula, one from OQMD in space group Pm, lies 3 meV per atom below the crystal, which counts as a tie, and has nearly the same volume.", "No lower state came from starting with parallel spins."]}, "run_times": {"relaxation_and_ground_state": ["The learned potential PET-MAD, first guess at the structure, which DFT may not use (6 atoms): 10 s on 4 vCPUs (AMD EPYC).", "Our DFT code, r²SCAN single point, 5 runs (6 atoms): from 12 s (420 k-points, light settings) to 24 s (420 k-points, spin-polarised, light settings) on 4 vCPUs (Intel Xeon), summing to 88 s.", "Our DFT code, r²SCAN relaxation (6 atoms, 480 k-points, 5 steps): 9 s on 4 vCPUs (AMD EPYC).", "Our DFT code, r²SCAN relaxation (6 atoms, 972 k-points, 5 steps): 10 s on 16 vCPUs (AMD EPYC).", "Our DFT code, r²SCAN single point with band energies (6 atoms, 560 k-points, bands at 375 k-points): 4 s on 16 vCPUs (AMD EPYC).", "Our DFT code, r²SCAN single point with density of states (6 atoms, 300 k-points, 2,400-point k-mesh for the density of states): 8 s on 4 vCPUs (AMD EPYC).", "Our DFT code, r²SCAN+SOC single point with density of states (6 atoms, 300 k-points, 2,400-point k-mesh for the density of states): 12 s on 16 vCPUs (AMD EPYC).", "Together these used 15 vCPU-minutes."]}}